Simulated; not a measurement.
{"formula": "CsF", "space_group": "Fm-3m", "property": "Seebeck coefficient against doping and temperature", "of": {"carriers": "holes"}, "method": {"name": "Boltzmann equation at a constant relaxation time, on HSE06's bands with spin–orbit coupling, as our own script fitted them to its levels and r²SCAN's", "program": "The DFT code and BoltzTraP2 26.3.1", "known_error": "In our only tests with gaps over 1 eV in r²SCAN, on three oxides and TiCoSb, whose gaps reach 2.2 eV, it fell short of all 14 measured coefficients, typically by a third."}, "notes": ["BoltzTraP2 interpolated the bands from 122 k-points that symmetry leaves distinct, and misses further points near the edges by about 1 meV.", "Each mass is that of one parabolic band with as many holes and the same conductivity or Seebeck coefficient.", "While one sign of carrier conducts, the coefficient depends on how the relaxation time changes with energy, and not on its length. The second set of values has scattering in proportion to the density of states, which in doped crystals missed measurements by more, nearly always falling short, and sometimes had the wrong sign.", "Doping only moves the Fermi level in the static crystal's bands, which is crude at 10²¹ per cm³. Phonon drag and polarons are left out, and whether the crystal can be so doped or so heated isn't calculated.", "The remaining notes are on the crystal's structure and ground state.", "The gap of a halide in r²SCAN is typically 25 to 35% too narrow, by our tests."], "caution": "Some of these results are doubtful; see the notes after them.", "values": {"net_doping_per_cm3": [1e+18, 1e+19, 1e+20, 1e+21], "seebeck_coefficient_microvolt_per_K": {"300 K": [744, 546, 349, 165], "600 K": [838, 640, 442, 249], "900 K": [896, 698, 500, 305]}, "seebeck_coefficient_with_scattering_by_density_of_states_microvolt_per_K": {"300 K": [680, 482, 287, 119], "600 K": [776, 578, 381, 191], "900 K": [835, 636, 439, 245]}, "conductivity_over_relaxation_time_1e18_per_ohm_m_s": {"300 K": [0.014, 0.14, 1.4, 14], "600 K": [0.012, 0.12, 1.2, 12], "900 K": [0.011, 0.11, 1.1, 11]}, "fermi_level_below_the_valence_band_top_eV": {"300 K": [-0.16, -0.1, -0.04, 0.04], "600 K": [-0.38, -0.26, -0.14, -0.01], "900 K": [-0.62, -0.44, -0.26, -0.08]}, "conductivity_mass_in_electron_masses": {"300 K": [2.0, 2.0, 2.0, 2.0], "600 K": [2.3, 2.3, 2.3, 2.4], "900 K": [2.6, 2.6, 2.6, 2.6]}, "seebeck_mass_in_electron_masses": {"300 K": [6.9, 7.0, 7.0, 7.1], "600 K": [7.2, 7.2, 7.2, 7.3], "900 K": [7.6, 7.6, 7.6, 7.6]}, "highest_power_factor_over_relaxation_time_1e10_W_per_m_K2_s": {"300 K": 38, "600 K": 74, "900 K": 99}, "doping_at_that_power_factor_per_cm3": {"300 K": 1e+21, "600 K": 1e+21, "900 K": 1e+21}, "seebeck_coefficient_at_that_power_factor_microvolt_per_K": {"300 K": 165, "600 K": 249, "900 K": 305}, "gap_of_these_bands_eV": 7.23}, "structure": {"cell": {"a": 6.012}, "sites": [["Cs", "4a", 0, 0, 0], ["F", "4b", 0.5, 0.5, 0.5]], "relaxed_in": "r²SCAN", "starting_structure": "a measured one from the Crystallography Open Database"}, "ground_state": {"method": "r²SCAN", "program": "dft", "energy_above_hull_meV_per_atom": 0, "magnetic_order": "none"}, "notes_on_the_results": {"notes": ["The bands are r²SCAN's, corrected by a fit to HSE06's own levels at 58 k-points. Near the edges the fit misses a point that is left out of it by about 1 meV, on average.", "The bands have a gap of 7.23 eV, against a gap of 6.12 eV in r²SCAN with spin–orbit coupling.", "Within 0.3 eV of their top, the valence bands have maxima at X (3 valleys) and at X (3 valleys, 0.15 eV lower). Valleys with a barrier of under 15 meV between them count as one.", "The highest power factor is sought among the dopings of 10¹⁷ to 10²¹ per cm³ that give the coefficient the carriers' own sign, and leave the Fermi level within 0.5 eV of the gap. At 300, 600 and 900 K it is still rising at one of those limits."]}, "run_times": {"this_property": ["r²SCAN+SOC single point with band energies, 4 runs (2 atoms, 6×6×6 k-mesh): from 5 s (bands at 10 k-points) to 9 s (bands at 114 k-points) on 4 vCPUs (Intel Xeon), summing to 29 s.", "Gaussian-process model of a hybrid's correction to the bands, 3 runs: 1 to 2 s each on 4 vCPUs, summing to 4 s.", "HSE06+SOC single point with band energies, 2 runs (2 atoms, 5×5×5 k-mesh, light settings): 12 s (bands at 20 k-points) and 13 s (bands at 28 k-points) on 16 vCPUs (Intel Xeon).", "BoltzTraP2, band interpolation and Boltzmann transport (2 atoms, 4 bands, 122 irreducible k-points): 9 s on 4 vCPUs (AMD EPYC).", "BoltzTraP2, band interpolation and search for valleys (2 atoms, 4 bands, 122 irreducible k-points): 7 s on 4 vCPUs (AMD EPYC).", "Together these used 9.9 vCPU-minutes."]}}